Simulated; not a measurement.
{"formula": "In3AlAs4", "space_group": "P-43m", "property": "a dopant's or impurity's charge states, levels and formation energy", "of": {"defect": "interstitial Pd"}, "series": ["Guests between the atoms in In3AlAs4 (P-43m)", "Pd between the atoms in different crystals"], "results": {"r²SCAN+rVV10": {"method": {"name": "r²SCAN+rVV10 supercell at one k-point, searched from several starting structures in PBEsol, corrected for its size, and set against HSE06's band edges, with the energies of the states that are stable or nearly so from a larger supercell of 96 atoms at four k-points", "program": "VASP 6.6.1 for the supercells and the alignment of the band edges, and our DFT code for the host's permittivities, gap in HSE06 and competing phases, with our own scripts for the search, the relaxations and the size correction", "known_error": "As it's run here, against 10 measured levels of interstitials (all in Si or Ge), this method was 0.08 eV off on average, or 7% of the gap (18% at worst), where guessing mid-gap is 27% off. Any that it didn't find in the gap (2) count as at its edge. That passed our mark. As it's run here, against 33 measured levels of 4d and 5d metals on a site (21 in Si or Ge), this method was 0.18 eV off on average, or 14% of the gap (35% at worst), and mostly too high, where guessing mid-gap is 26% off. Any that it didn't find in the gap (5) count as at its edge. That passed our mark. The tests of the method as it's run here weren't blind: the calculation, and our rules for which values count, were refined after results on those cases had been seen, though nothing was fitted to them. Formation energies were checked only for 8 interstitial 3d metals in Si, and were 0.43 eV (16%) from measured ones on average, and mostly too low.", "formation_energies": "They are VASP's, all lowered by 0.05 eV, which is our DFT code's difference from it on single points at a charge of 0, each with its own elements. That is because VASP's PAW files here are lighter."}, "values": {"host_band_gap_in_HSE06_eV": 1.04, "stable_charges": [1, 0], "transition_levels": [{"charges": "+1/0", "above_valence_band_eV": 0.2, "below_conduction_band_eV": 0.84}], "formation_energy_with_fermi_level_at_valence_band_top_eV": {"+2": 1.78, "+1": 1.4, "0": 1.6}, "formation_energy_with_fermi_level_in_mid_gap_eV": 1.6, "growth_for_these_energies": {"favours_the_defect": "most", "chemical_potentials_from_elements_at_0_K_eV": {"Pd": -0.78}, "in_equilibrium_with": ["the phases into which the crystal would decompose, in its place", "solid PdAs₂ from the Materials Project", "solid AlAs from the Materials Project", "solid PdAl from the Materials Project"]}, "unpaired_electrons": {"+1": 1, "0": 0}, "capture_of_a_carrier": {"check_of_the_relaxation_energy": {"method": "r²SCAN+rVV10 in VASP, on its own structures, corrected for each cell's size", "in_the_first_supercell_at_one_k_point_eV": 0.14, "in_96_atoms_with_four_k_points_eV": 0.09}, "charge_before": 1, "captures": "electron", "zero_phonon_line_eV": 0.84, "relaxation_energy_eV": 0.14, "mean_phonon_energy_meV": 24, "huang_rhys_factor": null, "classical_barrier_to_nonradiative_capture_eV": 0.9, "emission_peak_if_radiative_eV": 0.7, "emission_width_at_300_K_eV": 0.21}}, "bader_charges": {"method": "Bader's partition of r²SCAN+rVV10's density in our DFT code, on VASP's structures and spins, in units of e. They are usually much smaller than formal charges.", "by_the_cell's_charge": {"+1": {"guest": -0.35, "nearest_neighbours": [{"element": "In", "count": 2, "mean_charge": 0.83, "in_the_perfect_crystal": 0.84}, {"element": "Al", "count": 1, "mean_charge": 2.09, "in_the_perfect_crystal": 2.08}, {"element": "As", "count": 3, "mean_charge": -0.99, "in_the_perfect_crystal": -1.15}]}, "0": {"guest": -0.49, "nearest_neighbours": [{"element": "In", "count": 2, "mean_charge": 0.83, "in_the_perfect_crystal": 0.84}, {"element": "Al", "count": 1, "mean_charge": 2.09, "in_the_perfect_crystal": 2.08}, {"element": "As", "count": 3, "mean_charge": -1.05, "in_the_perfect_crystal": -1.15}]}}}, "second_code": {"method": "Our DFT code repeated the stable states in r²SCAN+rVV10 as single points on VASP's structures and spins, with its own PAW files and its own energies of the elements. It then searched each for a lower electronic state, with the spin free and the atoms held. The structures, the band edges, any change in a larger supercell and any hydrogen-like estimate are taken from the first calculation, so those aren't checked.", "levels_above_valence_band": {"(+1/0)": {"VASP_eV": 0.2, "dft_eV": 0.19, "difference_as_percent_of_the_gap": -0.6}}, "formation_energy_from_the_elements_in_mid_gap": {"VASP_eV": 0.87, "dft_eV": 0.82, "difference_as_percent": -5.4}, "search_by_charge": {"+1": "It found no state more than 0.05 eV lower.", "0": "It found no state more than 0.05 eV lower."}}, "g0w0": {"method": "Our DFT code ran G₀W₀ from r²SCAN, without spin–orbit coupling, on the host's own cell, with a k-mesh of 3×3×3, and on the defect's closed shells, with the supercell's 48 sites and one k-point. A closed shell's quasiparticle gives the level with the atoms held, and our own code corrects that for the cell's size, taking its charge as a point. VASP's energy of the relaxation that follows is added where an electron leaves, and subtracted where one arrives. A level that takes several electrons at once is the mean of its steps. These levels weren't converged in the cell's size or checked against measurements, and a d or f level can depend strongly on the functional from which G₀W₀ starts.", "host's_gap_eV": 1.07, "levels": {"(+1/0)": {"r²SCAN+rVV10's_level_as_percent_of_HSE06's_gap": 19, "G₀W₀'s_level_above_its_valence_band_eV": 0.19, "as_percent_of_its_gap": 18, "steps": [{"from_charge": 0, "to_charge": 1, "G₀W₀'s_level_with_the_atoms_held_eV": -0.08, "r²SCAN+rVV10's_relaxation_energy_eV": 0.18, "change_in_a_larger_supercell_eV": 0.09}]}}}}, "HSE06": {"method": {"name": "HSE06 supercell at one k-point, with the atoms relaxed from where r²SCAN+rVV10 left them after a search in PBEsol, and corrected for its size, with r²SCAN+rVV10's changes of energy in a larger supercell of 96 atoms at four k-points", "program": "Our DFT code, after the semilocal runs in VASP 6.6.1, with our own scripts for the search, the relaxations and the size correction", "known_error": "As it's run here, against 9 measured levels of interstitials (all in Si or Ge), this method was 0.13 eV off on average, or 12% of the gap (28% at worst), where guessing mid-gap is 26% off. Any that it didn't find in the gap (2) count as at its edge. That missed our pass mark, since it lacked over a fifth of the levels. It gave no value for 1 more. As it's run here, against 33 measured levels of 4d and 5d metals on a site (21 in Si or Ge), this method was 0.12 eV off on average, or 10% of the gap (32% at worst), and mostly too high, where guessing mid-gap is 26% off. Any that it didn't find in the gap (6) count as at its edge. That passed our mark. The tests of the method as it's run here weren't blind: the calculation, and our rules for which values count, were refined after results on those cases had been seen, though nothing was fitted to them."}, "values": {"host_band_gap_eV": 1.04, "stable_charges": [1, 0], "transition_levels": [{"charges": "+1/0", "above_valence_band_eV": 0.16, "below_conduction_band_eV": 0.88}], "capture_of_a_carrier": {"check_of_the_relaxation_energy": {"method": "r²SCAN+rVV10 in VASP, on its own structures, corrected for each cell's size", "in_the_first_supercell_at_one_k_point_eV": 0.14, "in_96_atoms_with_four_k_points_eV": 0.09}, "charge_before": 1, "captures": "electron", "zero_phonon_line_eV": 0.88, "relaxation_energy_eV": 0.17, "mean_phonon_energy_meV": 23, "huang_rhys_factor": null, "classical_barrier_to_nonradiative_capture_eV": 0.72, "emission_peak_if_radiative_eV": 0.71, "emission_width_at_300_K_eV": 0.23}}}, "DD-RSH-CAM": {"method": {"name": "DD-RSH-CAM supercell at one k-point, with the atoms relaxed from where r²SCAN+rVV10 left them after a search in PBEsol, and corrected for its size, with r²SCAN+rVV10's changes of energy in a larger supercell of 96 atoms at four k-points", "program": "Our DFT code, after the semilocal runs in VASP 6.6.1, with our own scripts for the search, the relaxations and the size correction", "known_error": "As it's run here, against 9 measured levels of interstitials (all in Si or Ge), this method was 0.23 eV off on average, or 20% of the gap (54% at worst), and mostly too high, where guessing mid-gap is 26% off. Any that it didn't find in the gap (2) count as at its edge. That missed our pass mark, since it lacked over a fifth of the levels. It gave no value for 1 more. As it's run here, against 31 measured levels of 4d and 5d metals on a site (21 in Si or Ge), this method was 0.17 eV off on average, or 13% of the gap (32% at worst), and mostly too high, where guessing mid-gap is 25% off. Any that it didn't find in the gap (6) count as at its edge. That passed our mark. It gave no value for 2 more. The tests of the method as it's run here weren't blind: the calculation, and our rules for which values count, were refined after results on those cases had been seen, though nothing was fitted to them."}, "values": {"host_band_gap_eV": 1.15, "stable_charges": [1, 0], "transition_levels": [{"charges": "+1/0", "above_valence_band_eV": 0.17, "below_conduction_band_eV": 0.99}], "capture_of_a_carrier": {"check_of_the_relaxation_energy": {"method": "r²SCAN+rVV10 in VASP, on its own structures, corrected for each cell's size", "in_the_first_supercell_at_one_k_point_eV": 0.14, "in_96_atoms_with_four_k_points_eV": 0.09}, "charge_before": 1, "captures": "electron", "zero_phonon_line_eV": 0.99, "relaxation_energy_eV": 0.17, "mean_phonon_energy_meV": 23, "huang_rhys_factor": null, "classical_barrier_to_nonradiative_capture_eV": 1.0, "emission_peak_if_radiative_eV": 0.82, "emission_width_at_300_K_eV": 0.23}}}}, "agreement": "The functionals r²SCAN+rVV10, HSE06 and DD-RSH-CAM agree that this defect can turn positive (a donor level), and that it is stable at a charge of +1 and 0. A level counts here however deep it is, and needn't dope the crystal. The one level that can be compared is (+1/0): r²SCAN+rVV10, HSE06 and DD-RSH-CAM put it 19%, 15% and 15% of the way up their gaps, and differ by 4% of the gap. These results aren't independent: the hybrids start from r²SCAN+rVV10's structures and spins, or from each other's, and try no other charge, and r²SCAN+rVV10 takes HSE06's band edges.", "formation_energy_from_the_elements_in_mid_gap": {"about": "The guest comes from its element at 0 K, and any atom that it replaces returns to its own, so no compound limits their chemical potentials. The Fermi level is in the middle of HSE06's gap, and each method has its own lowest charge there. The elements have r²SCAN's structures and magnetic orders in each method, but for weak moments and moves worth under 0.05 eV, and any change that r²SCAN found in a larger supercell is added in each. Unless it's noted otherwise, the r²SCAN and rev-vdW-DF2 values are VASP's, shifted by our DFT code's difference from it on single points in r²SCAN. The HSE06 value comes from the same code and supercells as its levels, with no dispersion forces. The rev-vdW-DF2 value comes from single points in VASP on r²SCAN's structures and spins, at each charge within 0.5 eV of the lowest in r²SCAN. HSE06's and rev-vdW-DF2's formation energies haven't been checked against measurements. HSE06's value rests on elemental Pd, and a hybrid is poorly suited to a metal with partly filled d bands.", "r²SCAN+rVV10": {"program": "VASP, shifted towards our DFT code", "charge": 0, "energy_eV": 0.82}, "HSE06": {"program": "our DFT code", "charge": 0, "energy_eV": 0.44, "by_charge_with_fermi_level_at_valence_band_top_eV": {"+1": 0.28, "0": 0.44}}, "rev-vdW-DF2": {"program": "VASP, shifted towards our DFT code", "charge": 0, "energy_eV": 0.86}, "agreement": {"on_the_sign": "they agree", "spread_eV": 0.42, "spread_as_percent_of_the_mean_size": 59}}, "explaining_quantities": {"about": "These are for the first supercell, and the charges that came out stable, except those whose energy is only an estimate. Each functional relaxes from the last one's structure, and stops once it's predicted to gain under 8 meV more (16 in r²SCAN, after its first step), so distances may be a few hundredths of an Å off its own minimum, or still the last one's. One k-point can split bonds that should be equal, by as much as 6% for a soft centre in a narrow gap, and so a splitting of that size doesn't show a real distortion. A guest's move off its site may be false too. Orbitals are Kohn–Sham ones at the supercell's one k-point, which misses the band edges, and count from that functional's own valence-band top with no correction for the cell's charge, so they aren't transition levels. The nearest atoms needn't all be bonded.", "host_band_edges_on_r²SCAN+rVV10's_structure_with_the_mean_potentials_aligned": {"r²SCAN+rVV10": {"valence_band_top_eV": 0.0, "conduction_band_bottom_eV": 0.74}, "HSE06": {"valence_band_top_eV": -0.17, "conduction_band_bottom_eV": 0.87}}, "host_static_permittivity_in_r²SCAN_principal_values": [13.6, 13.6, 13.6], "r²SCAN+rVV10": {"moments_and_shares": "within VASP's atomic spheres", "by_charge": {"+1": {"no_atom_moved_in_this_functional": true, "nearest_atoms_Å": {"As": [2.46, 2.54, 2.55], "Al": [2.65], "In": [2.66, 2.69]}, "largest_move_of_a_host_atom_Å": 0.18, "the_cell's_moment_μB": 1, "moment_on_the_guest_μB": 0.23, "highest_filled_orbital": {"eV": -0.29, "percent_on_the_guest": 26}, "lowest_empty_orbital": {"eV": 0.09, "percent_on_the_guest": 34}}, "0": {"no_atom_moved_in_this_functional": true, "nearest_atoms_Å": {"Al": [2.5], "As": [2.53, 2.54, 2.57], "In": [2.63, 2.64]}, "largest_move_of_a_host_atom_Å": 0.16, "the_cell's_moment_μB": 0, "highest_filled_orbital": {"eV": -0.04, "percent_on_the_guest": 33}, "lowest_empty_orbital": {"eV": 2.02, "percent_on_the_guest": 6}}}}, "HSE06": {"moments_and_shares": "Hirshfeld's and Voronoi's, in our DFT code", "by_charge": {"+1": {"nearest_atoms_Å": {"As": [2.46, 2.54, 2.55], "Al": [2.67], "In": [2.68, 2.7]}, "largest_move_of_a_host_atom_Å": 0.2, "the_cell's_moment_μB": 1, "moment_on_the_guest_μB": 0.24, "highest_filled_orbital": {"eV": -0.37, "percent_on_the_guest": 12}, "lowest_empty_orbital": {"eV": 0.46, "percent_on_the_guest": 21}}, "0": {"nearest_atoms_Å": {"Al": [2.5], "As": [2.53, 2.54, 2.58], "In": [2.63, 2.64]}, "largest_move_of_a_host_atom_Å": 0.16, "the_cell's_moment_μB": 0, "highest_filled_orbital": {"eV": -0.12, "percent_on_the_guest": 17}, "lowest_empty_orbital": {"eV": 2.39, "percent_on_the_guest": 3}}}}, "DD-RSH-CAM": {"moments_and_shares": "Hirshfeld's and Voronoi's, in our DFT code", "by_charge": {"+1": {"nearest_atoms_Å": {"As": [2.46, 2.54, 2.55], "Al": [2.67], "In": [2.68, 2.7]}, "largest_move_of_a_host_atom_Å": 0.2, "the_cell's_moment_μB": 1, "moment_on_the_guest_μB": 0.27, "highest_filled_orbital": {"eV": -0.4, "percent_on_the_guest": 10}, "lowest_empty_orbital": {"eV": 0.55, "percent_on_the_guest": 21}}, "0": {"nearest_atoms_Å": {"Al": [2.49], "As": [2.53, 2.54, 2.58], "In": [2.63, 2.64]}, "largest_move_of_a_host_atom_Å": 0.16, "the_cell's_moment_μB": 0, "highest_filled_orbital": {"eV": -0.17, "percent_on_the_guest": 15}, "lowest_empty_orbital": {"eV": 2.43, "percent_on_the_guest": 3}}}}}, "structure": {"host": {"relaxed_in": "r²SCAN+rVV10", "relaxed_by": "our DFT code", "cell": {"a": 5.973}, "sites": [["In", "3c", 0, 0.5, 0.5], ["Al", "1a", 0, 0, 0], ["As", "4e", 0.2392, 0.2392, 0.2392]], "starting_structure": "an ordered model of a disordered alloy, made by putting other elements into a structure from the Materials Project or the Crystallography Open Database and relaxing it with the learned potential PET-OMat"}, "defect_in_r²SCAN+rVV10": {"supercell_vectors_Å": [[-5.973, -5.973, 5.973], [-5.973, 5.973, 5.973], [-5.973, 0.0, -11.945]], "the_16_nearest_atoms_from_the_guest_by_charge_Å": {"+1": [["As", -2.12, 0.91, 0.86], ["As", 1.17, -2.08, 0.86], ["As", 1.14, 0.93, -2.08], ["Al", 2.55, -0.51, -0.52], ["In", -0.36, -0.61, 2.57], ["In", -0.42, 2.59, -0.62], ["As", -2.0, -1.95, -1.98], ["Al", -3.5, -0.54, -0.59], ["In", -0.48, -3.55, -0.58], ["In", -0.46, -0.54, -3.57], ["As", 3.97, 0.9, 0.9], ["In", 2.52, 2.44, 2.44], ["As", 1.12, 4.04, 0.9], ["As", 1.12, 0.92, 4.05], ["As", 3.97, -1.93, -1.96], ["As", -2.04, -1.94, 4.04]], "0": [["Al", 2.24, -0.79, -0.78], ["As", 0.82, 0.68, -2.3], ["As", 0.8, -2.31, 0.68], ["As", -2.39, 0.65, 0.69], ["In", -0.84, 2.35, -0.83], ["In", -0.82, -0.85, 2.36], ["In", 2.13, 2.15, 2.16], ["As", 3.65, 0.63, 0.67], ["As", -2.32, -2.19, -2.18], ["In", -0.78, -0.77, -3.76], ["Al", -3.78, -0.76, -0.78], ["As", 0.75, 3.81, 0.67], ["In", -0.8, -3.79, -0.77], ["As", 0.77, 0.64, 3.82], ["As", 3.66, -2.21, -2.19], ["In", -3.76, 2.24, 2.24]]}}}, "notes": {"on all the methods": ["Charges from +4 to −2 were calculated, in a supercell of 48 atoms whose images lie 10.3 Å apart. There, at one mean-value k-point, away from Γ, VASP relaxed 120 defect structures with PBEsol, and then, with r²SCAN+rVV10, the best at each charge that the defect held. A relaxation stops, often at its first step in the second functional, once it is predicted to gain under 4 meV more in the first or 8 meV in the second (16 after its first step), and that gain is counted. One that runs out of steps may have up to 50 meV left. The size correction (after Kumagai and Oba) uses a static permittivity of 13.6. Of the structures in PBEsol, 72 began from random places, at charges of +2, +1 and 0. An earlier best structure at each such charge was also relaxed further in PBEsol, towards a tolerance of 0.2 meV. Where PBEsol left other forms near the best there, the lowest few were relaxed in r²SCAN+rVV10 too. Last, five in PBEsol began from the best structure of a nearby charge. That stage found no clearly lower state that is counted. Since the first supercell's size can decide between close structures, three more of them, at a charge of 0, were relaxed in r²SCAN+rVV10 in a larger one too. No clearly lower state came of that. Its best at −1 and −2 was so far from stable in PBEsol that it was taken no further.", "Only its likeliest places and some random ones were calculated, so a lower one may have been missed.", "A guest that takes a host atom's site, and leaves that atom between the others, can count as this defect too, but the search often misses such forms. The values aren't compared with those of the two as separate defects, which may cost less.", "Only the nearest neighbours are listed, so longer bonds may be left out.", "Every value leaves out spin–orbit coupling, which in r²SCAN+rVV10 narrows the host's gap by 0.10 eV (14%).", "The host was relaxed with its symmetry kept. On a coarser k-mesh that both codes took, VASP's gap with the supercell's PAW files differs from our DFT code's in HSE06 by −0.013 eV (−1.3%), and in DD-RSH-CAM by −0.074 eV (−6.4%). The conduction-band bottom is set by our DFT code's gap, so depths below it from VASP's cells would change by as much against VASP's own.", "DD-RSH-CAM's share of exact exchange comes from the electronic permittivity in r²SCAN, and wasn't made self-consistent. Fitted to the screening in the random-phase approximation on r²SCAN's bands, its inverse range is 1.17 Å⁻¹.", "The search can still miss a lower structure. In 91 settled defects of a random sample, twelve further random starting structures at each charge that they held lowered the least energy at some Fermi level by over 0.1 eV in 11, in r²SCAN's first supercell. The median of those falls was 0.4 eV (17% of the gap), and the largest 1.9 eV. Counting unstable charges too, 27 of 424 states fell by over 0.1 eV. This record's search had one more round than was tested there, and how often that still misses a structure wasn't measured.", "To scale any error here, 0.1 eV is 9.6% of this crystal's gap in HSE06. The tests and other runs of ours that the methods' notes cite mostly used earlier builds of the programs."], "on r²SCAN+rVV10": ["Aligned by the mean electrostatic potential, HSE06's valence-band top lies 0.17 eV below r²SCAN+rVV10's, and its conduction-band bottom 0.13 eV above r²SCAN+rVV10's, whose gap is 0.74 eV with the supercell's settings. Unless it is said below, a deep level stays put while those edges move, so its depth changes by that edge's shift.", "With r²SCAN+rVV10, VASP also relaxed the states that are stable or nearly so in a larger supercell, of 96 atoms whose images lie 14.6 Å apart, and corrected them likewise. That changed their energies by −0.09 eV at +1 and 0.00 eV at 0. In that cell they and the perfect crystal were last relaxed with four k-points in place of one, which by itself changed their energies by up to 0.07 eV. The results include those changes, while the structures and the relaxation that follows a capture are the first cell's. Any other charge takes the change of the nearest one that was repeated. Counting from the valence-band top, the first cell alone gave (+1/0) at 0.11 eV.", "At a charge of +1, with one unpaired electron and 59% of the atoms' spin on one Pd and one As, it has 3 As at 2.46 to 2.55 Å, 1 Al at 2.65 Å and 2 In at 2.66 to 2.69 Å. At a charge of 0, it has 1 Al at 2.50 Å, 3 As at 2.53 to 2.57 Å and 2 In at 2.63 Å.", "These energies put the crystal 8 meV per atom above its competing phases of other formulas, which is within the functional's error, so it is taken as level with them, which narrows the chemical potentials' range or fixes them. From its element at 0 K, whatever else that would form, it costs 0.78 eV less.", "At a charge of +1 the defect can capture an electron from the conduction-band bottom, which frees 0.84 eV. The atoms then move, by 5.7 amu^½ Å in mass-weighted distance, and give 0.14 eV to phonons, so the emission peaks at 0.70 eV. Of that relaxation, 0.03 eV is the correction for the cell's size, mostly for the ions' polarisation beyond it. The motion and its forces are only those within the cell. By the forces that set off that motion, the phonons' mean energy is 24 meV. That makes the band 0.13 eV wide at half its height in the cold, and 0.21 eV at 300 K. The two states' parabolas cross 0.90 eV up, which is the classical barrier to capture without light. Any error in HSE06's gap passes into these energies. Stiff modes rule the phonons' mean energy, and far softer ones the atoms' motion, so that Huang–Rhys factor can't be trusted. This isn't the light of a transition within Pd's own d or f shells, which wasn't calculated. In our tests of an earlier version of this method in GaN, emission peaks were 0.15 to 0.9 eV too low, or 4 to 26% of its gap.", "Where Pd has a partly filled d or f shell, its levels are less sure, since r²SCAN misplaces such a shell.", "These numbers aren't settled, and are only for information. With the Fermi level at the valence-band top, the formation energy came out at 3.45 eV at a charge of +4.", "With the Fermi level at the valence-band top, the formation energy is 2.46 eV at a charge of +3. By these runs that charge is never stable, and in a larger cell the defect may not keep it.", "The chemical potentials rest on energies at 0 K in r²SCAN+rVV10, by our DFT code, of the elements, the host and any competing phases, each relaxed within its symmetry and searched for lower magnetic states in small cells. Those phases were picked from lists of known and predicted crystals by earlier calculations and learned potentials' estimates, so one may have been missed. Unmeasured cells that seem to be only the host with a little of the guest weren't counted."], "on HSE06": ["Our DFT code then relaxed the perfect cell and six of the defect's structures in HSE06, on the same lattice but without dispersion forces. The perfect cell's atoms hardly moved. The valence-band top and the gap of 1.04 eV are HSE06's by our DFT code for the crystal's own cell, whose atoms were relaxed likewise, but on a k-mesh and with its symmetry kept. That hardly changed the gap.", "At each structure's end our DFT code searched for a lower electronic state, with the net spin free. The atoms were held in that search, so it can miss a state that is lower only once they have moved. For the states that count it found none more than 0.03 eV lower.", "With r²SCAN+rVV10, VASP also relaxed the states that are stable or nearly so in a larger supercell, of 96 atoms whose images lie 14.6 Å apart, and corrected them likewise. That changed their energies by −0.09 eV at +1 and 0.00 eV at 0. In that cell they and the perfect crystal were last relaxed with four k-points in place of one, which by itself changed their energies by up to 0.07 eV. HSE06 wasn't run in that cell, and its energies at those charges are given the same changes. Any other charge takes the change of the nearest one that was repeated.", "As the Fermi level rises through the gap, the defect's charge goes from +1 to 0. (+1/0) lies 0.16 eV above the valence-band top and 0.88 eV below the conduction-band bottom. No negative state was found to be stable in the gap.", "Counting from the valence-band top, the study from r²SCAN+rVV10's energies, in the same gap, has (+1/0) at 0.20 eV.", "At a charge of +1, with one unpaired electron and 54% of the atoms' spin on one As and one Pd, it has 3 As at 2.46 to 2.55 Å, 1 Al at 2.67 Å and 2 In at 2.69 Å. At a charge of 0, it has 1 Al at 2.50 Å, 3 As at 2.53 to 2.58 Å and 2 In at 2.64 Å.", "The defect's own relaxation in HSE06 gained 0.01 eV at +4, 0.03 eV at +3, 0.03 eV at +2, 0.01 eV at +1 and 0.01 eV at 0.", "At a charge of +1 the defect can capture an electron from the conduction-band bottom, which frees 0.88 eV. The atoms then move, by 5.2 amu^½ Å in mass-weighted distance, and give 0.17 eV to phonons, so the emission peaks at 0.71 eV. Of that relaxation, 0.03 eV is the correction for the cell's size, mostly for the ions' polarisation beyond it. The motion and its forces are only those within the cell. By the forces that set off that motion, the phonons' mean energy is 23 meV. That makes the band 0.15 eV wide at half its height in the cold, and 0.23 eV at 300 K. The two states' parabolas cross 0.72 eV up, which is the classical barrier to capture without light. Any error in HSE06's gap passes into these energies. Stiff modes rule the phonons' mean energy, and far softer ones the atoms' motion, so that Huang–Rhys factor can't be trusted. This isn't the light of a transition within Pd's own d or f shells, which wasn't calculated. This hybrid's light, as it's calculated here, wasn't checked against measurement.", "Where Pd has a partly filled d or f shell, its levels are less sure, since its starting structures and spins come from semilocal functionals, and a hybrid too can misplace such a shell.", "The search can miss holes that are trapped on separate anions, and the hybrid was given a further start for them only where its notes say so, on one choice of atoms. So a state with several holes may lie lower than any here, by some tenths of an eV or more, which would move or add levels on the valence band's side."], "on DD-RSH-CAM": ["Our DFT code then relaxed the perfect cell and six of the defect's structures in DD-RSH-CAM, on the same lattice but without dispersion forces. The perfect cell's atoms hardly moved. The valence-band top and the gap of 1.15 eV are DD-RSH-CAM's by our DFT code for the crystal's own cell, whose atoms were relaxed likewise, but on a k-mesh and with its symmetry kept. That hardly changed the gap. DD-RSH-CAM's share of exact exchange falls from 100% at short range to 9% at long range, which is the inverse of the crystal's electronic permittivity, and is half way between at 0.4 Å.", "At each structure's end our DFT code searched for a lower electronic state, with the net spin free. The atoms were held in that search, so it can miss a state that is lower only once they have moved. For the states that count it found none more than 0.03 eV lower.", "With r²SCAN+rVV10, VASP also relaxed the states that are stable or nearly so in a larger supercell, of 96 atoms whose images lie 14.6 Å apart, and corrected them likewise. That changed their energies by −0.09 eV at +1 and 0.00 eV at 0. In that cell they and the perfect crystal were last relaxed with four k-points in place of one, which by itself changed their energies by up to 0.07 eV. DD-RSH-CAM wasn't run in that cell, and its energies at those charges are given the same changes. Any other charge takes the change of the nearest one that was repeated.", "As the Fermi level rises through the gap, the defect's charge goes from +1 to 0. (+1/0) lies 0.17 eV above the valence-band top and 0.99 eV below the conduction-band bottom. No negative state was found to be stable in the gap.", "Counting from the valence-band top, the study from r²SCAN+rVV10's energies, in HSE06's gap of 1.0 eV, has (+1/0) at 0.20 eV. That puts (+1/0) 0.84 eV below HSE06's conduction-band bottom.", "At a charge of +1, with one unpaired electron and 55% of the atoms' spin on one As and one Pd, it has 3 As at 2.46 to 2.55 Å, 1 Al at 2.67 Å and 2 In at 2.69 Å. At a charge of 0, it has 1 Al at 2.49 Å, 3 As at 2.53 to 2.58 Å and 2 In at 2.64 Å.", "The defect's own relaxation in DD-RSH-CAM gained 0.00 eV at +4, 0.02 eV at +3, 0.02 eV at +2, 0.01 eV at +1 and 0.01 eV at 0.", "At a charge of +1 the defect can capture an electron from the conduction-band bottom, which frees 0.99 eV. The atoms then move, by 5.2 amu^½ Å in mass-weighted distance, and give 0.17 eV to phonons, so the emission peaks at 0.82 eV. Of that relaxation, 0.03 eV is the correction for the cell's size, mostly for the ions' polarisation beyond it. The motion and its forces are only those within the cell. By the forces that set off that motion, the phonons' mean energy is 23 meV. That makes the band 0.15 eV wide at half its height in the cold, and 0.23 eV at 300 K. The two states' parabolas cross 1.00 eV up, which is the classical barrier to capture without light. Any error in DD-RSH-CAM's gap passes into these energies. Stiff modes rule the phonons' mean energy, and far softer ones the atoms' motion, so that Huang–Rhys factor can't be trusted. This isn't the light of a transition within Pd's own d or f shells, which wasn't calculated. This hybrid's light, as it's calculated here, wasn't checked against measurement.", "Where Pd has a partly filled d or f shell, its levels are less sure, since its starting structures and spins come from semilocal functionals, and a hybrid too can misplace such a shell."]}, "run_times": ["HSE06 single point, with a search for lower states, in our DFT code, 2 runs (48 to 49 atoms): 156 to 199 s each on 8 vCPUs (AMD EPYC, Intel Xeon).", "HSE06 relaxation, with a search for lower states, in our DFT code, 7 runs (48 to 49 atoms): 180 to 2,504 s each on 8 vCPUs (AMD EPYC, Intel Xeon).", "HSE06 band edges of the host in our DFT code, 2 runs (8 atoms): 14 to 26 s each on 16 vCPUs (AMD EPYC, Intel Xeon).", "HSE06 relaxation of the host's own cell in our DFT code (8 atoms): 22 s on 8 vCPUs (Intel Xeon).", "DD-RSH-CAM single point, with a search for lower states, in our DFT code, 2 runs (48 to 49 atoms): 108 to 219 s each on 8 vCPUs (AMD EPYC).", "DD-RSH-CAM relaxation, with a search for lower states, in our DFT code, 7 runs (48 to 49 atoms): 167 to 2,358 s each on 8 vCPUs (AMD EPYC, Intel Xeon).", "DD-RSH-CAM band edges of the host in our DFT code, 2 runs (8 atoms): 13 to 25 s each on 16 vCPUs (AMD EPYC, Intel Xeon).", "DD-RSH-CAM relaxation of the host's own cell in our DFT code (8 atoms): 57 s on 8 vCPUs (Intel Xeon).", "HSE06 single point of a reference in our DFT code (1 atoms): 12 s on 8 vCPUs (AMD EPYC).", "r²SCAN+rVV10 single point, with a search for lower states, in our DFT code, 3 runs (48 to 49 atoms): 31 to 130 s each on 8 vCPUs (AMD EPYC, Intel Xeon).", "r²SCAN+rVV10 single point of a reference in our DFT code (1 atoms): 4 s on 8 vCPUs (Intel Xeon).", "G₀W₀ of the host in our DFT code (8 atoms): 101 s on 16 vCPUs (Intel Xeon).", "G₀W₀ of a doped supercell in our DFT code (49 atoms): 177 s on 16 vCPUs (AMD EPYC)."]}